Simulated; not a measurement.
{"formula": "TmAl3C3", "space_group": "P6_3/mmc", "property": "Bader charges", "method": {"name": "r²SCAN, with Bader's analysis of the density", "program": "our DFT code", "known_error": "In our tests on ten compounds of lanthanides with 4f in the core, our DFT code's charge on the lanthanide was 0.03 to 0.08 e higher than VASP's, and no other element's differed by more."}, "notes": ["Sites are numbered by element in the order of the structure's list, and are given only where an element's atoms differ by 0.05 e or more.", "A Bader charge is not an oxidation state: in a salt it's usually smaller, and in an alloy it also counts how the atoms share the space.", "Our own script averages the atoms' charges, and gives any maximum of the density on a bond between two like atoms of a non-metal or metalloid to those atoms.", "The remaining notes are on the crystal's structure and ground state.", "Tm is calculated as trivalent, with its 4f electrons held in the core, so their moment and levels are left out. Its PAW file is pslibrary's, regenerated with an added f projector that was set by agreement with VASP.", "Tm's empty 4f level may really lie below the conduction band, and narrow the gap."], "caution": "The crystal's structure or ground state is in some doubt; see the notes after the results.", "values": {"mean_charges_e": {"Tm": 1.79, "Al": 2.35, "C": -2.94}, "charges_of_unlike_sites_e": {"C1": -3.24, "C2": -2.8}, "mean_basin_volumes_Å3": {"Tm": 12.8, "Al": 4.4, "C": 19.8}}, "structure": {"cell": {"a": 3.398, "c": 17.126}, "sites": [["Tm", "2a", 0, 0, 0], ["Al", "2c", "1/3", "2/3", 0.25], ["Al", "4f", "1/3", "2/3", 0.6329], ["C", "2d", "1/3", "2/3", 0.75], ["C", "4f", "1/3", "2/3", 0.0913]], "relaxed_in": "r²SCAN", "starting_structure": "a calculated one from the Materials Project"}, "ground_state": {"method": "r²SCAN", "program": "our DFT code", "energy_above_hull_meV_per_atom": 0, "magnetic_order_without_4f_moments": "none"}, "notes_on_the_results": {"notes": ["The remaining notes are on the crystal's structure and ground state.", "In r²SCAN, a gap as narrow as this crystal's is often half the real one, or less."]}, "run_times": {"this_property": ["Our DFT code, r²SCAN single point with Bader charges (14 atoms, 363 k-points): 24 s on 4 vCPUs (AMD EPYC)."]}}